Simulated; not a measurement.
{"formula": "MgTiIn", "space_group": "Pmmn", "property": "orbital make-up of the electronic states", "method": {"name": "r²SCAN, with Löwdin's projections of the states", "program": "our DFT code", "known_error": "In our tests on 61 crystals, our DFT code and VASP agreed within 0.05 eV on a centre and 1 point on a share nine times in ten, but another choice of orbitals often changes a share by 10 to 60% of itself, and typically moves a centre by 0.1 eV, or by 0.3 for an early metal's d and 0.7 for a metal's p."}, "notes": ["Our DFT code projects the states on free atoms' orbitals, made orthogonal by Löwdin's method, and our own script averages over energy, so counts and shares are approximate.", "A shell's centre is the mean energy of the middle 80% of its filled states, over all its element's atoms, and its marks are the means around their 10% and 90% points. Its count includes its share of the bonds, so a formally empty shell has one too.", "Energies are from the Fermi level, and states are counted down to −17 eV. A shell may have gaps between its marks, so its centre is a mean and needn't be a level. Weight in a distant band can pull a mark far out, and the centre too.", "Densities of states are of both spins, and are converged to about 5%, except beside narrow peaks and in dips. Those at the Fermi level are averaged over about 0.1 eV, so beside a steep edge they take in its tail.", "The rest of the states lies in shells that aren't named, such as most elements' outer s, or in no orbital, as between the atoms. Most metals' empty p shells aren't projected on, so their neighbours' counts and shares take in part of that weight.", "These states are calculated without spin–orbit coupling, which would split In 5p."], "caution": "The crystal's structure or ground state is in some doubt; see the notes after the results.", "structure": {"origin_choice": 2, "cell": {"a": 3.3, "b": 3.783, "c": 9.723}, "sites": [["Mg", "2a", 0.25, 0.25, 0.0929], ["Ti", "2a", 0.25, 0.25, 0.4287], ["In", "2a", 0.25, 0.25, 0.7355]], "relaxed_in": "r²SCAN", "starting_structure": "a calculated one from the Alexandria database"}, "values": {"filled_shells": {"Ti 3d": {"electrons_per_atom": 2.9, "centre_eV": -1.25, "lower_mark_eV": -3.4, "upper_mark_eV": -0.4}, "In 5s": {"electrons_per_atom": 1.4, "centre_eV": -6.06, "lower_mark_eV": -8.3, "upper_mark_eV": -2.3}, "In 5p": {"electrons_per_atom": 2.9, "centre_eV": -2.89, "lower_mark_eV": -6.1, "upper_mark_eV": -0.8}}, "states_at_the_fermi_level_per_eV_per_atom": 0.41, "mean_states_per_eV_per_atom_in_ranges_from_the_fermi_level": {"−1.5 to 0 eV": 0.72, "−0.3 to 0 eV": 0.34, "0 to 0.3 eV": 0.58, "0 to 1.5 eV": 0.81}, "shares_at_the_fermi_level_percent": {"Ti 3d": 61, "In 5p": 20, "In 5s": 4, "the rest": 16}, "states_at_the_fermi_level_per_eV_per_atom_of_its_element": {"Ti 3d": 0.74, "In 5s": 0.045, "In 5p": 0.24}}, "ground_state": {"method": "r²SCAN", "program": "our DFT code", "energy_above_hull_meV_per_atom": 55, "magnetic_order": "antiferromagnetic"}, "notes_on_the_results": {"notes": ["Within 1.5 eV of the Fermi level the density of states, per eV and atom and averaged over about 0.1 eV, is highest (1.03) at +0.50 eV. Within 1.5 eV of the Fermi level it is lowest (0.34) at −0.25 eV.", "The remaining notes are on the crystal's structure and ground state.", "Only some starts reach its moments, and DFT often gives such a metal moments that the real one lacks, so this one's may not be real.", "In its magnetic order, a distortion strains the crystal by up to 0.9%, which is averaged out in the structure that is given."]}, "run_times": {"this_property": ["Our DFT code, r²SCAN single point with density of states (12 atoms, 196 k-points, 1,183-point k-mesh for the density of states, spin-polarised): 66 s on 16 vCPUs (AMD EPYC)."]}}